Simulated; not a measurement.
{"formula": "Rb3SmTm2Te6", "space_group": "C2/m", "property": "relaxed structure and formation energy", "method": {"name": "r²SCAN+rVV10", "program": "our DFT code"}, "notes": ["A learned potential took the relaxation's first steps, and DFT finished it. No distortion of lower symmetry was looked for, except any that an order of spins or orbitals brings, so the crystal may be unstable against one.", "The values with spin–orbit coupling rest on a further run, with no atom moved. All the others leave it out. In our tests on six compounds, our DFT code and VASP differed by 0.01 eV per atom on average in the coupling's effect on the formation energy.", "The hull is built from a list of measured and predicted phases of these elements, in the same method. Most of those were relaxed by a learned potential and then loosely by DFT, which in a few left the potential's cell as it was.", "A label such as Rb1 counts that element's sites, in the structure's order.", "The formation energy is relative to bcc Rb, rhombohedral Sm, hcp Tm (taken without spin, though weak 5d moments would lower that metal by about 25 meV per atom in r²SCAN with 4f frozen) and trigonal Te.", "Our list of phases has no other structure of this formula, so none was compared.", "Sm and Tm are calculated as trivalent, with their 4f electrons held in the core, so those moments and levels are left out. Their PAW files are pslibrary's, regenerated with an added f projector that was set by agreement with VASP.", "Holding 4f in the core leaves false steps in formation energy from one lanthanide to the next. The energy above the hull mostly cancels these steps. A frozen 4f shell overstates the lanthanides' contraction. In our r²SCAN tests against measured cells, insulators' volumes were typically 2% too large with Pr or Nd and 1 to 2% too small with Dy to Tm, against 0.5% too large with Y, La or Lu. Sm's empty 4f level may really lie below the conduction band, and narrow the gap. Tm's empty 4f level may really lie below the conduction band, and narrow the gap.", "The gap in r²SCAN+rVV10 is typically 20 to 30% too narrow, by our tests.", "With spin–orbit coupling a gap in r²SCAN+rVV10 is usually too narrow, so it needn't be nearer the real one than the gap without.", "Its values with spin–orbit coupling are our DFT code's without it, plus the changes that VASP finds in r²SCAN, since our DFT code can't add it with our PAW files that hold 4f electrons in the core."], "structure": {"cell": {"a": 7.745, "b": 13.415, "c": 8.819, "beta": 107.03}, "sites": [["Rb", "2a", 0, 0, 0], ["Rb", "4g", 0, 0.3361, 0], ["Sm", "2d", 0, 0.5, 0.5], ["Tm", "4h", 0, 0.167, 0.5], ["Te", "4i", 0.2257, 0, 0.7003], ["Te", "8j", 0.2378, 0.3295, 0.7015]], "relaxed_in": "r²SCAN+rVV10", "before_relaxation": {"source": "a calculated one from the Alexandria database", "space_group": "C2/m", "cell": {"a": 7.835, "b": 13.571, "c": 8.942, "beta": 106.99}, "sites": [["Rb", "2a", 0, 0, 0], ["Rb", "4g", 0, 0.3355, 0], ["Sm", "2d", 0, 0.5, 0.5], ["Tm", "4h", 0, 0.1669, 0.5], ["Te", "4i", 0.2252, 0, 0.6983], ["Te", "8j", 0.2368, 0.3296, 0.699]]}}, "values": {"formation_energy_eV_per_atom": -1.635, "energy_above_hull_meV_per_atom": 0, "band_gap_eV": 1.59, "gap_is_direct": false, "least_direct_gap_eV": 2.21, "density_g_per_cm3": 5.72, "volume_Å3_per_atom": 36.5, "magnetic_order_without_4f_moments": "none", "formation_energy_with_spin_orbit_eV_per_atom": -1.621, "band_gap_with_spin_orbit_eV": 1.28, "least_direct_gap_with_spin_orbit_eV": 2.08, "dimensions_of_bonding": 3, "is_polar": false, "nearest_neighbours_Å": {"Tm–Te": 3.06, "Sm–Te": 3.14, "Rb–Te": 3.57}, "neighbours": {"Rb1": "6 Te (2 at 3.57 and 4 at 3.63 Å) [RbTe₆ octahedron, angles 76 to 104°]", "Rb2": "6 Te (2 at 3.59, 2 at 3.61 and 2 at 3.63 Å) [RbTe₆ octahedron, angles 76 to 105°]", "Sm": "6 Te at 3.14 Å [SmTe₆ octahedron, angles 86 to 94°]", "Tm": "6 Te (4 at 3.06 and 2 at 3.07 Å) [TmTe₆ octahedron, angles 86 to 92°]", "Te1": "2 Tm at 3.06 Å, 1 Sm at 3.14 Å and 3 Rb (1 at 3.57 and 2 at 3.61 Å)", "Te2": "2 Tm at 3.06 and 3.07 Å, 1 Sm at 3.14 Å and 3 Rb (1 at 3.59 and 2 at 3.63 Å)"}, "lowest_mixture_of_other_formulas": [{"formula": "RbTmTe2", "space_group": "P6_3/mmc", "share_of_atoms": 0.667, "formation_energy_eV_per_atom": -1.619, "structure_is_by_analogy": true}, {"formula": "RbSmTe2", "space_group": "R-3m", "share_of_atoms": 0.333, "formation_energy_eV_per_atom": -1.669, "structure_is_from": "the Materials Project"}], "energy_above_that_mixture_meV_per_atom": 0}, "notes_on_the_results": {"notes": ["Through its 6 Te, Sm shares edges with 6 Tm. Through its 6 Te, Tm shares edges with 3 Sm and 3 Tm. That count leaves out Rb.", "No moments survive from a start with parallel spins.", "The band gap is indirect, from Γ to the zone-boundary point k = (0, 1, 0). The least direct gap lies at a point near k = (0, 0.85, 0). Here k is in the reciprocal axes of the conventional cell.", "In VASP's r²SCAN, the gap with spin–orbit coupling is 1.31 eV, against 1.62 eV without it. Its band edges weren't searched for again with spin–orbit coupling, so its gap with that may be too wide."], "on_the_method": {"known_error": "On compounds with a large volume per atom in our tests, it missed measured formation enthalpies by 0.06 eV per atom and volumes by 1.7% on average. Its competing phases and elements may have used any of our builds. Put on one zero, their energies agreed within 0.13 meV per atom in nine of ten, but about one magnetic run in fifty ended in another state."}}, "run_times": {"relaxation_and_ground_state": ["The learned potential PET-OMat, first guess at the structure, which DFT may not use (12 atoms): 6 s on 4 vCPUs (Intel Xeon).", "Our DFT code, r²SCAN+rVV10 single point (12 atoms, 3×3×3 k-mesh, spin-polarised): 33 s on 4 vCPUs (Intel Xeon).", "Our DFT code, r²SCAN+rVV10 relaxation, 2 runs (12 atoms): 15 s (100 k-points, 2 steps) and 19 s (3×3×3 k-mesh, 5 steps) on 16 vCPUs (Intel Xeon).", "Our DFT code, r²SCAN+rVV10 single point with band energies, 3 runs (12 atoms, 3×3×3 k-mesh): from 14 s (bands at 45 k-points) to 27 s (bands at 81 k-points) on 16 vCPUs (Intel Xeon), summing to 58 s."]}}